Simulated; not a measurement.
{"series": "Competing phases: rutile TiO₂ with n times 1 Y for Ti and 1 Cl for O, in the lowest arrangement found, stress-free", "what_changes": "the share", "about": "These values are gathered from the members' own records, and the series may have further members that aren't given here. A pair of members is compared in the methods that have both. The methods disagree on it if two put it in opposite orders, each by more than any stated margin, and it's otherwise too close to tell if one is within that margin. Signs are counted likewise. A percentage is null where the mean size is within the margin. Agreement between methods doesn't show that they're right.", "quantities": [{"quantity": "the anatase phase's energy over the rutile one's, in meV per formula unit", "methods_and_checks": [{"for": ["n = 0"], "about": "DFT in VASP at 0 K, in small ordered cells, from structures that the learned potential PET-MAD proposed. Each functional has its own relaxations, but for HSE06, which is on the r²SCAN+rVV10 structures. Of the checks against measurements that bear on such cells, r²SCAN+rVV10 passed none and missed 1, as the members' records say. Every method here puts undoped anatase, brookite and α-PbO₂-type TiO₂ below rutile, though all three are measured to lie above it."}, {"for": ["n = 1 in 16 formula units, Ti₁₅YO₃₁Cl", "n = 1 in 8 formula units, Ti₇YO₁₅Cl", "n = 2 in 8 formula units, Ti₆Y₂O₁₄Cl₂"], "about": "DFT in VASP at 0 K, in small ordered cells, from structures that the learned potential PET-MAD proposed. Each functional has its own relaxations, but for HSE06, which is on the r²SCAN+rVV10 structures. Of the checks against measurements that bear on such cells, r²SCAN+rVV10 passed none and missed 1, as the members' records say. A doped cell is one arrangement in one shape of cell, either of which can decide the sign of a change. Every method here puts undoped anatase, brookite and α-PbO₂-type TiO₂ below rutile, though all three are measured to lie above it."}], "members": [{"member": "n = 0", "r²SCAN+rVV10": -4.3, "PBEsol": -62.8, "LDA": -34.6, "HSE06": -91.3}, {"member": "n = 1 in 16 formula units, Ti₁₅YO₃₁Cl", "note": "The rutile cell ends in another form in PBEsol than in r²SCAN+rVV10 and the LDA, so their values are for different structures, in which some distances differ by about 0.8 Å or more, even at one volume. HSE06's energy for the rutile cell isn't for the form that r²SCAN+rVV10 kept, but for another of that functional's relaxed forms, which HSE06 puts 5 meV per formula unit lower.", "r²SCAN+rVV10": 39.6, "PBEsol": -19.0, "LDA": 6.3, "HSE06": -39.5}, {"member": "n = 1 in 8 formula units, Ti₇YO₁₅Cl", "r²SCAN+rVV10": 123.7, "PBEsol": 65.9, "LDA": 76.6, "HSE06": 70.7}, {"member": "n = 2 in 8 formula units, Ti₆Y₂O₁₄Cl₂", "note": "As the cell repeats, its added Y atoms form endless sheets of sites under 4.7 Å apart. The functionals end in different forms of the anatase cell, whose framework's bonds number 44 in r²SCAN+rVV10, 44 in PBEsol and 48 in the LDA.", "r²SCAN+rVV10": 22.6, "PBEsol": -7.7, "LDA": 22.0, "HSE06": -40.0}], "agreement": {"margin": 1.5, "all methods": {"on_each_member's_sign": {"agree": 2, "disagree": 2}, "on_each_pair's_order": {"agree": 5, "disagree": 1}}, "PBEsol against r²SCAN+rVV10": {"on_each_member's_sign": {"agree": 2, "disagree": 2}, "on_each_pair's_order": {"agree": 5, "disagree": 1}, "mean_difference": -51.3, "mean_absolute_difference_as_percent_of_the_mean_size": 107.9, "mean_absolute_difference_in_changes_between_members_as_percent_of_their_mean_size": 21.3}, "LDA against r²SCAN+rVV10": {"on_each_member's_sign": {"agree": 4, "disagree": 0}, "on_each_pair's_order": {"agree": 5, "disagree": 1}, "mean_difference": -27.8, "mean_absolute_difference_as_percent_of_the_mean_size": 58.5, "mean_absolute_difference_in_changes_between_members_as_percent_of_their_mean_size": 35.5}, "HSE06 against r²SCAN+rVV10": {"on_each_member's_sign": {"agree": 2, "disagree": 2}, "on_each_pair's_order": {"agree": 5, "disagree": 0, "too_close_to_tell": 1}, "mean_difference": -70.4, "mean_absolute_difference_as_percent_of_the_mean_size": 148.1, "mean_absolute_difference_in_changes_between_members_as_percent_of_their_mean_size": 29.6}}}, {"quantity": "the α-PbO₂-type phase's energy over the rutile one's, in meV per formula unit", "methods_and_checks": [{"for": ["n = 0"], "about": "DFT in VASP at 0 K, in small ordered cells, from structures that the learned potential PET-MAD proposed. Each functional has its own relaxations, but for HSE06, which is on the r²SCAN+rVV10 structures. Of the checks against measurements that bear on such cells, r²SCAN+rVV10 passed none and missed 1, as the members' records say. Every method here puts undoped anatase, brookite and α-PbO₂-type TiO₂ below rutile, though all three are measured to lie above it."}, {"for": ["n = 1 in 16 formula units, Ti₁₅YO₃₁Cl", "n = 1 in 8 formula units, Ti₇YO₁₅Cl", "n = 2 in 8 formula units, Ti₆Y₂O₁₄Cl₂"], "about": "DFT in VASP at 0 K, in small ordered cells, from structures that the learned potential PET-MAD proposed. Each functional has its own relaxations, but for HSE06, which is on the r²SCAN+rVV10 structures. Of the checks against measurements that bear on such cells, r²SCAN+rVV10 passed none and missed 1, as the members' records say. A doped cell is one arrangement in one shape of cell, either of which can decide the sign of a change. Every method here puts undoped anatase, brookite and α-PbO₂-type TiO₂ below rutile, though all three are measured to lie above it."}], "members": [{"member": "n = 0", "r²SCAN+rVV10": -26.6, "PBEsol": -22.4, "LDA": -28.5, "HSE06": -6.2}, {"member": "n = 1 in 16 formula units, Ti₁₅YO₃₁Cl", "note": "The rutile cell ends in another form in PBEsol than in r²SCAN+rVV10 and the LDA, so their values are for different structures, in which some distances differ by about 0.8 Å or more, even at one volume. The α-PbO₂-type cell is partly rebuilt, since its framework has 3 bonds that the ideal phase lacks. HSE06's energy for the rutile cell isn't for the form that r²SCAN+rVV10 kept, but for another of that functional's relaxed forms, which HSE06 puts 5 meV per formula unit lower.", "r²SCAN+rVV10": -22.5, "PBEsol": -17.3, "LDA": -26.9, "HSE06": 2.2}, {"member": "n = 1 in 8 formula units, Ti₇YO₁₅Cl", "note": "The α-PbO₂-type cell is partly rebuilt, since its framework has 3 bonds that the ideal phase lacks. The functionals end in different forms of the α-PbO₂-type cell, whose framework's bonds number 47 in r²SCAN+rVV10, 46 in PBEsol and 49 in the LDA.", "r²SCAN+rVV10": 16.4, "PBEsol": 21.6, "LDA": 0.2, "HSE06": 54.5}, {"member": "n = 2 in 8 formula units, Ti₆Y₂O₁₄Cl₂", "note": "As the cell repeats, its added Y atoms form endless sheets of sites under 4.7 Å apart. From some starts the learned potential relaxed the α-PbO₂-type cell into another structure, which it put about 39 meV per formula unit lower, so that cell is probably only metastable. The α-PbO₂-type cell is partly rebuilt, since its framework has 4 bonds that the ideal phase lacks.", "r²SCAN+rVV10": -77.8, "PBEsol": -70.4, "LDA": -61.6, "HSE06": -86.8}], "agreement": {"margin": 1.5, "all methods": {"on_each_member's_sign": {"agree": 2, "disagree": 1, "too_close_to_tell": 1}, "on_each_pair's_order": {"agree": 6, "disagree": 0}}, "PBEsol against r²SCAN+rVV10": {"on_each_member's_sign": {"agree": 4, "disagree": 0}, "on_each_pair's_order": {"agree": 6, "disagree": 0}, "mean_difference": 5.5, "mean_absolute_difference_as_percent_of_the_mean_size": 15.4, "mean_absolute_difference_in_changes_between_members_as_percent_of_their_mean_size": 3.3}, "LDA against r²SCAN+rVV10": {"on_each_member's_sign": {"agree": 3, "disagree": 0, "too_close_to_tell": 1}, "on_each_pair's_order": {"agree": 6, "disagree": 0}, "mean_difference": -1.58, "mean_absolute_difference_as_percent_of_the_mean_size": 27.0, "mean_absolute_difference_in_changes_between_members_as_percent_of_their_mean_size": 34.8}, "HSE06 against r²SCAN+rVV10": {"on_each_member's_sign": {"agree": 3, "disagree": 1}, "on_each_pair's_order": {"agree": 6, "disagree": 0}, "mean_difference": 18.6, "mean_absolute_difference_as_percent_of_the_mean_size": 64.3, "mean_absolute_difference_in_changes_between_members_as_percent_of_their_mean_size": 50.8}}}]}